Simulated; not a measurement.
{"formula": "Ca2AlNbO6", "space_group": "P2_1/c", "property": "spin–orbit splittings at the band edges", "method": {"name": "r²SCAN with spin–orbit coupling", "program": "dft", "known_error": "In our tests on 11 semiconductors with no atom heavier than tellurium, r²SCAN's split-off energies were typically 5% under the measured ones (in Carrier and Wei, arXiv:cond-mat/0403409), while its gaps are usually too narrow, and its spin splittings have had only one test against measurement (Sakano et al., arXiv:1205.3005)."}, "notes": ["The bands, and so the gap, were made self-consistent with spin–orbit coupling, with no atom moved.", "The crystal has an inversion, which with time reversal keeps every level twofold, so no band's spins are split.", "Coordinates of k are in the reciprocal axes of the conventional cell.", "The remaining notes are on the crystal's structure and ground state.", "In a wide-gap oxide of Ti, V, Nb, Ta, Mo or W, the gap in r²SCAN is typically 0 to 15% below the measured edge of absorption, by our tests."], "structure": {"cell": {"a": 5.36, "b": 5.425, "c": 9.296, "beta": 125.08}, "sites": [["Ca", "4e", 0.2414, 0.0368, 0.749], ["Al", "2a", 0, 0, 0], ["Nb", "2d", 0.5, 0, 0.5], ["O", "4e", 0.1698, 0.2171, 0.4626], ["O", "4e", 0.2449, 0.7085, 0.462], ["O", "4e", 0.3171, 0.0164, 0.2449]], "relaxed_in": "r²SCAN", "starting_structure": "a calculated one from the Open Quantum Materials Database"}, "values": {"r²SCAN_gap_without_the_coupling_eV": 4.03, "r²SCAN_gap_with_the_coupling_eV": 4.01, "valence_top_at": "near k = (0.39, 0.34, −0.39)", "conduction_bottom_at": "Γ", "valence_spin_splitting_meV": 0, "valence_spin_splitting_coefficient_α_eV_Å": 0, "conduction_spin_splitting_meV": 0, "conduction_spin_splitting_coefficient_α_eV_Å": 0}, "ground_state": {"method": "r²SCAN", "program": "dft", "energy_above_hull_meV_per_atom": 0, "magnetic_order": "none"}, "notes_on_the_results": {"notes": ["Without the coupling, neither edge is a threefold level that lies clear of the other bands, so no split-off energy is given."]}, "run_times": {"this_property": ["r²SCAN+SOC single point with band energies (20 atoms, 36 k-points, with a search for the band edges): 8.7 min on 16 vCPUs (AMD EPYC)."]}}